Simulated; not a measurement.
{"formula": "CaMgGe", "space_group": "Pnma", "property": "point defect", "of": {"defect": "Ge vacancy"}, "method": {"name": "DD-RSH-CAM supercell at one k-point, with the atoms held where r²SCAN left them after a search in PBEsol, and corrected for its size", "program": "VASP 6.6.1, with our DFT code for the band gap and the permittivities, and pydefect 0.10.1 for the correction", "known_error": "Seven anion vacancies' levels were 0.2 eV from measured ones on average."}, "notes": ["Those differ slightly, which adds to the error of any difference between the runs, and can by itself fail a check.", "Charges from +4 to 0 were calculated, in a supercell of 48 atoms whose images lie 11.2 Å apart. There, at one mean-value k-point, away from Γ, VASP relaxed nine defect structures with PBEsol, and then, with r²SCAN, the best at each charge that the defect held. A relaxation stops, often at its first step in the second functional, once it is predicted to gain under 4 meV more in the first or 8 meV in the second, and that gain is counted. One that runs out of steps may have up to 50 meV left. The size correction (after Kumagai and Oba) uses a static permittivity of 24 to 28 by axis, from our DFT code's perturbation theory with r²SCAN. That functional gives this crystal a direct gap of only 0.28 eV, so the permittivity is a rough one, from a coarse k-mesh that avoids the points of high symmetry."], "caution": "Some of these results are doubtful; see the notes after them.", "values": {"host_band_gap_eV": 0.19, "stable_charges": [1, 0], "further_charges_may_be_stable": true, "transition_levels": [{"charges": "+1/0", "above_valence_band_eV": null, "below_conduction_band_eV": null}]}, "structure": {"cell": {"a": 7.5, "b": 4.439, "c": 8.33}, "sites": [["Ca", "4c", 0.0197, 0.25, 0.1805], ["Mg", "4c", 0.1428, 0.25, 0.5634], ["Ge", "4c", 0.2691, 0.25, 0.8856]], "relaxed_in": "r²SCAN", "starting_structure": "a calculated one from the Materials Project"}, "ground_state": {"method": "r²SCAN", "program": "our DFT code", "energy_above_hull_meV_per_atom": 0, "magnetic_order": "none"}, "notes_on_the_results": {"notes": ["VASP then ran DD-RSH-CAM on three of the defect's structures and on the perfect cell, with the atoms held. Those are the states that were stable in r²SCAN or might become so, and the hybrid hasn't tested any other charge. The valence-band top is the perfect cell's highest level, moved by r²SCAN's step from its k-point to the true top, and the gap of 0.2 eV is DD-RSH-CAM's by our DFT code. DD-RSH-CAM's share of exact exchange falls from 100% at short range to 6% at long range, which is the inverse of the crystal's electronic permittivity, and is half way between at 0.4 Å.", "As the Fermi level rises through the gap, the defect's charge goes from +1 to 0. (+1/0) isn't settled: at a charge of 0, a further electron may well be held like the one before it, but this method can't show by how much. It isn't known whether the defect can turn negative.", "Counting from the valence-band top, the study from r²SCAN's energies, in HSE06's gap of 0.3 eV, has (+1/0) not settled.", "At a charge of +1, with one unpaired electron, its 4 nearest Mg (at first 2.75 to 2.85 Å away) move by under 0.05 Å on average, and its 5 nearest Ca (at first 3.09 to 3.22 Å away) move about 0.1 Å outwards.", "These further numbers aren't settled. By DD-RSH-CAM's own states, at +2, +1 and 0, (+1/0) lies 0.07 eV inside the conduction band. The energy of so spread an electron depends on the cell. At its one k-point, the perfect crystal's lowest empty level lies 0.31 eV above the conduction-band bottom, and the electron gains up to 0.12 eV by exchange with itself.", "The remaining notes are on the crystal's structure and ground state.", "Learned potentials relaxed some other structures of this formula and put them higher, and DFT didn't calculate them, so one may still be lower.", "In r²SCAN, a gap as narrow as this crystal's is often half the real one, or less."]}, "run_times": {"this_property": ["Our DFT code, r²SCAN DFPT permittivity and Born charges with their ground state (12 atoms, 144 k-points, further k-points of its own for the field's response): 99 s on 16 vCPUs (AMD EPYC).", "Our DFT code, RPA@r²SCAN dielectric matrix at one q-point with its ground state (12 atoms, 2 k-points, 1,157 empty bands, 150 eV screening cutoff): 21 s on 16 vCPUs (AMD EPYC).", "Our DFT code, DD-RSH-CAM single point (12 atoms, 54 k-points): 68 s on 16 vCPUs (AMD EPYC).", "Our DFT code, DD-RSH-CAM's screened stand-in single point with band energies, 3 runs (12 atoms, 54 k-points, bands at 4 k-points): 1.9 to 2.0 min each on 16 vCPUs (AMD EPYC), summing to 6.0 min.", "Our DFT code, r²SCAN single point (12 atoms, 45 k-points): 7 s on 4 vCPUs (AMD EPYC).", "Our DFT code, HSE06 single point with band energies, 2 runs (12 atoms, 54 k-points, bands at 4 k-points): 96 s to 2.0 min each on 16 vCPUs (AMD EPYC).", "Our DFT code, r²SCAN single point with band energies (12 atoms, 72 k-points, bands at 4 k-points): 12 s on 4 vCPUs (AMD EPYC).", "Our DFT code, r²SCAN DFPT permittivity and Born charges with their ground state (12 atoms, 45 k-points): 3.3 min on 16 vCPUs (AMD EPYC).", "Our DFT code, r²SCAN DFPT Γ-point phonons with their ground state (12 atoms, 45 k-points): 9.2 min on 16 vCPUs (AMD EPYC).", "pydefect, finite-size charge corrections, 11 runs: 2 to 4 s each on 4 vCPUs, summing to 32 s.", "Its runs, timed or not, include those on the perfect crystal, and the semilocal search for the defect's structures."]}}